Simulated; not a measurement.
{"formula": "Y3Fe2Ru4", "space_group": "P-1", "property": "plasma frequency and Fermi velocity", "method": {"name": "r²SCAN", "program": "The DFT code and BoltzTraP2 26.3.1", "known_error": "In our tests on 28 metals, its plasma frequencies missed the measured ones by 13% in the median and were mostly too high, most of all in the magnets Fe and FeSn, at 1.7 and 2.6 times the measured."}, "notes": ["BoltzTraP2 interpolated the bands from 16201 irreducible k-points. The sums over the Fermi surface are at 300 K, without spin–orbit coupling. The plasma frequency is Drude's, unscreened. All electrons are taken to have one mean free path λ, which isn't calculated. Correlations that make electrons heavier are left out.", "These are the figures of the magnetic order that is given, and can change much with that order.", "The remaining notes are on the crystal's structure and ground state.", "r²SCAN can give a metal moments that are too large, or that the real one lacks, and can choose the wrong order."], "caution": "The crystal's structure or ground state is in some doubt; see the notes after the results.", "structure": {"cell": {"a": 5.198, "b": 5.22, "c": 13.147, "alpha": 88.06, "beta": 88.52, "gamma": 61.43}, "sites": [["Y", "2i", 0.1655, 0.1684, 0.4587], ["Y", "2i", 0.1597, 0.1679, 0.21], ["Y", "2i", 0.5028, 0.5003, 0.874], ["Fe", "1a", 0, 0, 0], ["Fe", "1d", 0.5, 0, 0], ["Fe", "2i", 0.3418, 0.3324, 0.6661], ["Ru", "1c", 0, 0.5, 0], ["Ru", "1h", 0.5, 0.5, 0.5], ["Ru", "2i", 0.1567, 0.6704, 0.3317], ["Ru", "2i", 0.1765, 0.1623, 0.8372], ["Ru", "2i", 0.3386, 0.8321, 0.6669]], "relaxed_in": "r²SCAN", "starting_structure": "a calculated one from the Materials Project"}, "values": {"plasma_frequency_eV": 2.92, "rms_fermi_velocity_1e5_m_per_s": 2.65, "resistivity_times_mean_free_path_1e-16_ohm_m2": 16.8, "lowest_plasma_frequency_eV": 2.33, "highest_plasma_frequency_eV": 3.55, "resistivity_times_mean_free_path_along_best_axis_1e-16_ohm_m2": 11.6, "resistivity_times_mean_free_path_along_worst_axis_1e-16_ohm_m2": 25.7, "spin_polarisation_of_current_percent": -14}, "ground_state": {"method": "r²SCAN", "program": "dft", "energy_above_hull_meV_per_atom": 0, "magnetic_order": "ferromagnetic"}, "notes_on_the_results": {"notes": ["The plasma frequency is 3.55 eV at 6° from [1−10], 2.74 at 21° from [110] and 2.33 at 8° from [01−1], with a root mean square of 2.92.", "The resistivity times λ is 11.6 × 10⁻¹⁶ Ω m² at 3° from [1−10], 18.6 at 13° from [110] and 25.7 at 13° from the normal to the ab plane, with a harmonic mean of 16.8.", "The mean plasma frequency is 1.91 eV for the majority spin and 2.20 eV for the minority spin, which add in squares. In these sums the two spins have 0.34 and 0.46 states per eV and atom, with root-mean-square velocities of 2.66 and 2.64 × 10⁵ m/s. With one relaxation time, the current's spin polarisation is 14%, in favour of the minority spin.", "The remaining notes are on the crystal's structure and ground state.", "The ground state leaves out spin–orbit coupling, which is strong on Ru, and can change or remove the moments, and with them the order and any gap."]}, "run_times": {"this_property": ["r²SCAN single point with band energies, 102 runs (18 atoms, 400 k-points, spin-polarised): from 1.8 min (bands at 313 k-points) to 10 min (bands at 311 k-points) on 16 vCPUs, summing to 5.0 h.", "BoltzTraP2, band interpolation and Boltzmann transport, 4 runs (18 atoms, 28 bands): from 5 s (127 irreducible k-points) to 44 s (2,813 irreducible k-points) on 4 vCPUs (Intel Xeon), summing to 65 s.", "BoltzTraP2, band interpolation and Boltzmann transport, 2 runs (18 atoms, 28 bands): 2.1 min (7,562 irreducible k-points) and 13 min (16,201 irreducible k-points) on 32 vCPUs (Intel Xeon).", "Together these used 89 vCPU-hours."]}}